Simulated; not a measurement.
{"formula": "Ba2TeSe4", "space_group": "P2_1/m", "property": "relaxed structure and formation energy", "method": {"name": "r²SCAN+rVV10", "program": "dft"}, "notes": ["A learned potential took the relaxation's first steps, and DFT finished it. No distortion of lower symmetry was looked for, except any that an order of spins or orbitals brings, so the crystal may be unstable against one.", "The values with spin–orbit coupling rest on a further run, with no atom moved. All the others leave it out.", "The hull is built from a list of measured and predicted phases of these elements, in the same method. Most of those were relaxed by a learned potential and then loosely by DFT, which in a few left the potential's cell as it was.", "A label such as Ba1 counts that element's sites, in the structure's order.", "The formation energy is relative to bcc Ba, trigonal Te and trigonal Se.", "Our list of phases has no other structure of this formula, so none was compared.", "Without spin–orbit coupling, a narrow gap in r²SCAN+rVV10 of a compound of Sb, Te, Hg or Tl can be too wide as well as too narrow."], "values": {"formation_energy_eV_per_atom": -1.361, "energy_above_hull_meV_per_atom": 61, "cohesive_energy_eV_per_atom": 3.9, "band_gap_eV": 1.16, "gap_is_direct": true, "least_direct_gap_eV": 1.16, "density_g_per_cm3": 5.34, "volume_Å3_per_atom": 31.9, "magnetic_order": "none", "formation_energy_with_spin_orbit_eV_per_atom": -1.358, "band_gap_with_spin_orbit_eV": 1.11, "least_direct_gap_with_spin_orbit_eV": 1.11, "dimensions_of_bonding": 3, "is_polar": false, "nearest_neighbours_Å": {"Te–Se": 2.51, "Ba–Se": 3.24}, "neighbours": {"Ba1": "8 Se at 3.25 to 3.56 Å and 1 Te at 3.47 Å [1 more Te at 3.98 Å]", "Ba2": "8 Se at 3.24 to 3.54 Å", "Te": "4 Se (2 at 2.51, 1 at 2.72 and 1 at 2.88 Å) and 1 Ba at 3.47 Å", "Se1": "1 Te at 2.88 Å and 4 Ba (1 at 3.34, 1 at 3.35 and 2 at 3.54 Å)", "Se2": "1 Te at 2.72 Å and 4 Ba (1 at 3.24, 1 at 3.25 and 2 at 3.56 Å)", "Se3": "1 Te at 2.51 Å and 4 Ba at 3.40 to 3.46 Å"}, "lowest_mixture_of_other_formulas": [{"formula": "BaTeSe3", "space_group": "Pnma", "share_of_atoms": 0.714, "formation_energy_eV_per_atom": -1.033, "structure_is_by_analogy": true}, {"formula": "BaSe", "space_group": "Fm-3m", "share_of_atoms": 0.286, "formation_energy_eV_per_atom": -2.395, "structure_is_from": "the Materials Project"}], "energy_above_that_mixture_meV_per_atom": 61}, "structure": {"cell": {"a": 7.356, "b": 6.935, "c": 9.212, "beta": 108.15}, "sites": [["Ba", "2e", 0.0966, 0.25, 0.4106], ["Ba", "2e", 0.7199, 0.25, 0.9411], ["Te", "2e", 0.5362, 0.25, 0.3451], ["Se", "2e", 0.198, 0.25, 0.082], ["Se", "2e", 0.8143, 0.25, 0.6204], ["Se", "4f", 0.3066, 0.0175, 0.755]], "relaxed_in": "r²SCAN+rVV10", "before_relaxation": {"source": "a calculated one from the Alexandria database", "space_group": "P2_1/m", "cell": {"a": 7.504, "b": 7.019, "c": 9.378, "beta": 108.52}, "sites": [["Ba", "2e", 0.0987, 0.25, 0.4127], ["Ba", "2e", 0.7233, 0.25, 0.9369], ["Te", "2e", 0.5388, 0.25, 0.3391], ["Se", "2e", 0.1963, 0.25, 0.0858], ["Se", "2e", 0.8137, 0.25, 0.6153], ["Se", "4f", 0.3051, 0.0184, 0.7595]]}}, "notes_on_the_results": {"notes": ["Through its 8 Se, Ba1 shares faces with 3 Ba and 1 Te, edges with 3 Ba and 2 Te, and corners with 7 Ba and 1 Te. Through its 8 Se, Ba2 shares a face with 1 Ba, edges with 7 Ba and 3 Te, and corners with 7 Ba and 2 Te. Through its 4 Se, Te shares a face with 1 Ba, edges with 5 Ba, and corners with 3 Ba.", "No moments survive from a start with parallel spins.", "The band gap is direct, at the zone-boundary point k = (0, 0, 0.5). Here k is in the reciprocal axes of the conventional cell."], "on_the_method": {"known_error": "On compounds with a large volume per atom in our tests, it missed measured formation enthalpies by 0.06 eV per atom and volumes by 1.7% on average. Its competing phases and elements may have used any of our builds. Put on one zero, their energies agreed within 0.13 meV per atom in nine of ten, but about one magnetic run in fifty ended in another state."}}, "run_times": {"relaxation_and_ground_state": ["The learned potential PET-MAD, first guess at the structure, which DFT may not use (14 atoms): 9 s on 4 vCPUs (Intel Xeon).", "r²SCAN+rVV10 single point, 2 runs (14 atoms): 15 s (18 k-points) and 30 s (24 k-points, spin-polarised) on 4 vCPUs (AMD EPYC).", "r²SCAN+rVV10 single point (14 atoms, 90 k-points): 11 s on 16 vCPUs (Intel Xeon).", "r²SCAN+rVV10 relaxation (14 atoms, 24 k-points, 7 steps): 15 s on 16 vCPUs (AMD EPYC).", "r²SCAN+rVV10 single point with band energies, 2 runs (14 atoms, 24 k-points): 11 s (bands at 29 k-points) and 22 s (bands at 77 k-points) on 16 vCPUs.", "r²SCAN+rVV10+SOC single point with band energies (14 atoms, 18 k-points, bands at 12 k-points): 18 s on 16 vCPUs (AMD EPYC).", "Together these used 24 vCPU-minutes."]}}